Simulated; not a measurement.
{"series": "Knocking Hf, kicked with one shared ligand, off hydroxylated monoclinic HfO₂(-111), with 2.3 terminal OH and 2.3 bridging OH per nm², along the normal, after a modification (1 in the cell, or 0.8 per nm²)", "what_changes": "the modifier, and with it the site", "about": "These values are gathered from the members' own records, and the series may have further members that aren't given here. A pair of members is compared in the methods that have both. The methods disagree on it if two put it in opposite orders, each by more than any stated margin, and it's otherwise too close to tell if one is within that margin. Signs are counted likewise. A percentage is null where the mean size is within the margin. Agreement between methods doesn't show that they're right.", "quantities": [{"quantity": "the frozen removal energy, in eV", "methods_and_checks": ["In VASP, on few k-points. The energy to take the kicked atoms far away with every atom frozen, theirs and the slab's, as single points on the r²SCAN structure. The slab and the free atoms are each neutral, and each the lowest that a few starting spins led to. The other methods start from r²SCAN's electronic states, and only rVV10 has long-range dispersion. Nothing relaxes, so it's more than a desorption energy. It can't be measured."], "members": [{"member": "OH replaced by Br: HfBr from atom 106, with 8 bonds to Hf and O", "note": "Its own record lists doubts.", "r²SCAN": 23.85, "r²SCAN+rVV10": 24.34, "PBEsol": 23.66, "RPBE": 20.93, "HSE06": 24.02}, {"member": "OH replaced by Cl: HfCl from atom 105, with 8 bonds to Hf and O", "note": "Its own record lists doubts.", "r²SCAN": 24.11, "r²SCAN+rVV10": 24.59, "PBEsol": 23.85, "RPBE": 21.18, "HSE06": 24.29}], "agreement": {"margin": 0.1, "all methods": {"on_each_member's_sign": {"agree": 2, "disagree": 0}, "on_each_pair's_order": {"agree": 1, "disagree": 0}}, "r²SCAN+rVV10 against r²SCAN": {"on_each_member's_sign": {"agree": 2, "disagree": 0}, "on_each_pair's_order": {"agree": 1, "disagree": 0}, "mean_difference": 0.485, "mean_absolute_difference_as_percent_of_the_mean_size": 2.0, "mean_absolute_difference_in_changes_between_members_as_percent_of_their_mean_size": 3.8}, "PBEsol against r²SCAN": {"on_each_member's_sign": {"agree": 2, "disagree": 0}, "on_each_pair's_order": {"agree": 1, "disagree": 0}, "mean_difference": -0.225, "mean_absolute_difference_as_percent_of_the_mean_size": 0.9, "mean_absolute_difference_in_changes_between_members_as_percent_of_their_mean_size": 26.9}, "RPBE against r²SCAN": {"on_each_member's_sign": {"agree": 2, "disagree": 0}, "on_each_pair's_order": {"agree": 1, "disagree": 0}, "mean_difference": -2.93, "mean_absolute_difference_as_percent_of_the_mean_size": 12.2, "mean_absolute_difference_in_changes_between_members_as_percent_of_their_mean_size": 3.8}, "HSE06 against r²SCAN": {"on_each_member's_sign": {"agree": 2, "disagree": 0}, "on_each_pair's_order": {"agree": 1, "disagree": 0}, "mean_difference": 0.175, "mean_absolute_difference_as_percent_of_the_mean_size": 0.7, "mean_absolute_difference_in_changes_between_members_as_percent_of_their_mean_size": 3.8}}}]}